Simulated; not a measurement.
{"formula": "PdBi2", "space_group": "C2/m", "property": "phonon-limited electrical resistivity", "method": {"name": "Harmonic phonons and their coupling to the electrons by linear response in r²SCAN, without spin–orbit coupling, and then the Boltzmann equation, whose result our own script scales to the converged plasma energy", "program": "dft", "known_error": "In our tests it gave 0.35 to 1.6 times the measured resistivities of 37 compounds, and typically 0.85 times."}, "notes": ["The mesh of phonons stands for a supercell 12 Å wide. The electrons' smearing of 0.4 eV, with which the phonons were calculated, can hide a weak charge-density wave. For the sums over the Fermi surface, the phonons and their coupling were interpolated onto a much denser mesh.", "The resistivity that is given without an axis is the inverse of the conductivity's mean over directions, the mean free path is a mean too, and the plasma energy a root mean square.", "Spin–orbit coupling is left out, which may matter with Bi.", "In our tests on 20 superconductors, λ in r²SCAN was typically 1.5 times the value inferred from experiment.", "The remaining notes are on the crystal's structure and ground state.", "A real form can lie above another if it is made at high pressure or temperature. DFT can also misrank two forms, as r²SCAN puts rutile above anatase, and hcp Co above bcc."], "caution": "Some of these results are doubtful; see the notes after them.", "values": {"resistivity_300K_microohm_cm": 29, "principal_resistivity_300K_microohm_cm": [25, 27, 41], "directions_of_principal_resistivity": ["along b", "at 8° to c", "at 5° to a"], "resistivity_rise_300K_percent_per_K": 0.34, "resistivity_77K_microohm_cm": 6.7, "resistivity_of_8nm_wire_along_best_of_three_axes_300K_microohm_cm": 41, "current_weighted_mean_free_path_300K_nm": 6.3, "drude_lifetime_300K_fs": 7.2, "electronic_thermal_conductivity_by_wiedemann_franz_300K_W_per_m_K": 25, "plasma_energy_eV": 4.8, "principal_plasma_energy_eV": [4.1, 5.1, 5.1], "directions_of_principal_plasma_energy": ["at 6° to a", "at 8° to c", "along b"], "root_mean_square_fermi_speed_1e6_m_per_s": 0.79, "states_of_both_spins_at_fermi_level_per_eV_per_atom": 0.37, "electron_phonon_coupling_lambda": 0.57, "transport_electron_phonon_coupling": 0.58, "phonon_energy_below_which_half_of_the_transport_coupling_lies_meV": 7.4, "phonon_energy_below_which_half_of_the_resistivity_at_77K_lies_meV": 7.1}, "measured": ["Measured: electron–phonon coupling constant 0.54 (alpha, monoclinic centrosymmetric, single crystal, by McMillan's formula, heat capacity with McMillan analysis)."], "structure": {"cell": {"a": 12.878, "b": 4.298, "c": 5.719, "beta": 103.34}, "sites": [["Pd", "4i", 0.2221, 0, 0.33], ["Bi", "4i", 0.1607, 0, 0.8148], ["Bi", "4i", 0.4269, 0, 0.7054]], "relaxed_in": "r²SCAN", "starting_structure": "a measured one from the Crystallography Open Database"}, "ground_state": {"method": "r²SCAN", "program": "dft", "energy_above_hull_meV_per_atom": 18, "magnetic_order": "none"}, "notes_on_the_results": {"notes": ["A separate calculation in PBEsol, with spin–orbit coupling, gave 44 μΩ cm at 300 K, so either value may be well off.", "In μΩ cm, the resistivity is 1207 times the transport coupling, λ_tr, over the square of the plasma energy in eV, times 0.99 for how fully 300 K excites the phonons, and times 0.98 for the rest: the current favours the states that scatter least, and the bands change within kT of the Fermi level. The rise with temperature and the value at 77 K are by Ziman's formula, which at 77 K lay 10 to 80% above the full Boltzmann equation in our tests.", "The wire is a square one along b, the best of three directions at right angles, whose walls scatter every electron diffusely. Wires in other directions may differ: in our two tests on cubic metals, they gave up to 7% more in NiAl, and about twice as much in ReO₃.", "The mean free path isn't scaled to the converged plasma energy, and its convergence with the mesh for the Fermi surface wasn't checked. With an eighth of the points on the mesh for the Fermi surface, the resistivity comes out within 1%, and the wire's differs by under 1%. The full mesh's density of states is within 3% of the converged one. The phonons' own mesh wasn't refined. The phonons were calculated directly at none of the wavevectors that would double the primitive cell, so an instability there could be missed.", "The remaining notes are on the crystal's structure and ground state.", "The crystal lies 18 meV per atom above another structure of this formula, one from Alexandria in space group Fm-3m."]}, "run_times": {"this_property": ["r²SCAN single point, 2 runs (6 atoms): 6 s (72 k-points) and 27 s (588 k-points) on 4 vCPUs.", "r²SCAN relaxation (6 atoms, 270 k-points, 2 steps): 7 s on 16 vCPUs (AMD EPYC).", "r²SCAN DFPT electron–phonon coupling with its ground state, Boltzmann resistivity and Eliashberg equations (6 atoms, 243 k-points, 9-point q-mesh, 4,608-point fine k- and q-mesh): 31 min on 60 vCPUs (AMD EPYC).", "Together these used 31 vCPU-hours."]}}